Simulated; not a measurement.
{"formula": "C7H7NO6Sr", "space_group": "P-1", "property": "point defect", "of": {"defect": "C vacancy", "site": ["C", "2i", 0.1825, 0.6757, 0.9114]}, "method": {"name": "DD-RSH-CAM supercell at one k-point, with the atoms held where r²SCAN+rVV10 left them after a search in PBEsol, and corrected for its size", "program": "VASP 6.6.1, with our DFT code for the band gap and the permittivities, and pydefect 0.10.1 for the correction"}, "notes": ["Only the nearest neighbours are listed, so longer bonds may be left out.", "In our tests on nine oxides of Zn, Cd or main-group metals, DD-RSH-CAM's gap was always wider than the measured one, by 0.7 eV on average. So this gap may be too wide, and levels may lie nearer one edge or both than is given.", "The remaining notes are on the crystal's structure and ground state.", "The gap in r²SCAN+rVV10 is typically 20 to 30% too narrow, by our tests."], "caution": "Some of these results are doubtful; see the notes after them.", "structure": {"cell": {"a": 7.656, "b": 7.966, "c": 8.036, "alpha": 88.43, "beta": 71.37, "gamma": 72.68}, "sites": [["Sr", "2i", 0.1929, 0.151, 0.369], ["C", "2i", 0.1304, 0.872, 0.1738], ["C", "2i", 0.1762, 0.6948, 0.0844], ["C", "2i", 0.1825, 0.6757, 0.9114], ["C", "2i", 0.2108, 0.4854, 0.6554], ["C", "2i", 0.211, 0.5436, 0.1752], ["C", "2i", 0.2239, 0.5077, 0.8353], ["C", "2i", 0.2608, 0.3639, 0.9358], ["O", "2i", 0.0275, 0.9023, 0.3335], ["O", "2i", 0.1325, 0.6229, 0.5915], ["O", "2i", 0.201, 0.9846, 0.0864], ["O", "2i", 0.2743, 0.3331, 0.5788], ["O", "2i", 0.3518, 0.8509, 0.4703], ["O", "2i", 0.4445, 0.9351, 0.7574], ["N", "2i", 0.2533, 0.3809, 0.1033], ["H", "2i", 0.1478, 0.7902, 0.8385], ["H", "2i", 0.2021, 0.5553, 0.3124], ["H", "2i", 0.2924, 0.2313, 0.8803], ["H", "2i", 0.2794, 0.7664, 0.5071], ["H", "2i", 0.3558, 0.9411, 0.8785], ["H", "2i", 0.3782, 0.9192, 0.6766], ["H", "2i", 0.4899, 0.7836, 0.4284]], "relaxed_in": "r²SCAN+rVV10", "starting_structure": "a measured one from the Crystallography Open Database"}, "values": {"host_band_gap_eV": 6.73, "stable_charges": [1, 0], "transition_levels": [{"charges": "+1/0", "above_valence_band_eV": 2.63, "below_conduction_band_eV": 4.1}]}, "ground_state": {"method": "r²SCAN+rVV10", "program": "our DFT code", "energy_above_hull_meV_per_atom": 145, "magnetic_order": "none"}, "notes_on_the_results": {"notes": ["Charges from +2 to −2 were calculated, in a supercell of 88 atoms whose images lie 9.2 Å apart. There, at one mean-value k-point, away from Γ, VASP relaxed 15 defect structures with PBEsol, and then, with r²SCAN+rVV10, the best at each charge that the defect held. A relaxation stops, often at its first step in the second functional, once it is predicted to gain under 4 meV more in the first or 8 meV in the second, and that gain is counted. One that runs out of steps may have up to 50 meV left. The size correction (after Kumagai and Oba) uses a static permittivity of 3.7 to 5.4 by axis. Of three sites it is on the one that is lowest at a charge of 0, by 0.85 and 2.54 eV in PBEsol. Its other charges were started only there, and on another site its levels may differ. Of the seven sites that C has, only three were calculated.", "VASP then ran DD-RSH-CAM on three of the defect's structures and on the perfect cell, with the atoms held. Those are the states that were stable in r²SCAN or might become so, and the hybrid hasn't tested any other charge. The valence-band top is the perfect cell's highest level, moved by r²SCAN's step from its k-point to the true top, and the gap of 6.7 eV is DD-RSH-CAM's by our DFT code. DD-RSH-CAM's share of exact exchange falls from 100% at short range to 37% at long range, which is the inverse of the crystal's electronic permittivity, and is half way between at 0.4 Å.", "As the Fermi level rises through the gap, the defect's charge goes from +1 to 0. (+1/0) lies 2.63 eV above the valence-band top and 4.10 eV below the conduction-band bottom. No negative state was found to be stable in the gap.", "Counting from the valence-band top, the study from r²SCAN+rVV10's energies, in HSE06's gap of 4.8 eV, has (+1/0) at 1.55 eV. That puts (+1/0) 3.21 eV below HSE06's conduction-band bottom.", "At a charge of 0, one O atom nearby moves 1.5 Å towards the site, and then has 1 H at 0.99 Å, while one other O atom moves 1.4 Å towards the site, and 4 atoms have between them formed 1 H–O bond of 0.99 Å and 1 C–C bond of 1.45 Å. At a charge of +1, with one unpaired electron and 87% of the atoms' spin on three C and one N, one O atom nearby moves 1.4 Å towards the site, and then has 1 H at 1.05 Å, while one other O atom moves 1.4 Å towards the site, and 4 atoms have between them formed 1 H–O bond of 1.05 Å and 1 C–C bond of 1.38 Å.", "At a charge of +1, DD-RSH-CAM leaves a force of 1.2 eV/Å, net of any in the perfect cell, on an atom, so that state might gain up to some tenths of an eV by relaxing."], "on_the_method": {"known_error": "This sort of defect wasn't checked systematically, but donors' levels deeper than 0.1 eV were 0.4 eV from measured ones on average, and anion vacancies' 0.2 eV."}}, "run_times": {"this_property": ["Our DFT code, r²SCAN DFPT permittivity and Born charges with their ground state (44 atoms, 3×3×3 k-mesh, further k-points of its own for the field's response): 23 s on 16 vCPUs (Intel Xeon).", "Our DFT code, RPA@r²SCAN dielectric matrix at one q-point with its ground state (44 atoms, 1 k-point, 1,844 empty bands, 150 eV screening cutoff): 37 s on 16 vCPUs (Intel Xeon).", "Our DFT code, DD-RSH-CAM single point (44 atoms, 12 k-points): 1.7 min on 16 vCPUs (Intel Xeon).", "Our DFT code, DD-RSH-CAM's screened stand-in single point with band energies (44 atoms, 12 k-points, bands at 5 k-points): 7.4 min on 16 vCPUs (Intel Xeon).", "Our DFT code, r²SCAN single point, 2 runs (44 atoms): 8 s (3×3×3 k-mesh) and 19 s (96 k-points) on 16 vCPUs (AMD EPYC).", "Our DFT code, r²SCAN single point with band energies, 3 runs (44 atoms, 3×3×3 k-mesh): from 11 s (bands at 15 k-points) to 22 s (bands at 124 k-points) on 16 vCPUs (AMD EPYC), summing to 50 s.", "Our DFT code, HSE06 single point with band energies (44 atoms, 12 k-points, bands at 5 k-points): 4.3 min on 16 vCPUs (Intel Xeon).", "Our DFT code, r²SCAN single point with band energies (44 atoms, 48 k-points, bands at 4 k-points): 18 s on 16 vCPUs (Intel Xeon).", "Our DFT code, r²SCAN DFPT Γ-point phonons, permittivity and Born charges with their ground state (44 atoms, 3×3×3 k-mesh, further k-points of its own for the field's response): 2.6 min on 16 vCPUs (Intel Xeon).", "pydefect, finite-size charge corrections, 16 runs: 2 to 3 s each on 4 vCPUs, summing to 36 s.", "Its runs, timed or not, include those on the perfect crystal, and the semilocal search for the defect's structures."]}}